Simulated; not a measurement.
{"formula": "Mn4Nb2O9", "space_group": "P-3c1", "property": "magnetic ground state among collinear orders", "method": {"name": "r²SCAN+U (U = 1.7 eV on Mn)", "program": "dft", "known_error": "On oxides and halides with a U in our tests, it told rightly whether a magnet has a net moment or is an antiferromagnet in 158 of 184, missed measured ordered moments by 0.3 μB on average, and gave an order to 10 of 11 that really have none. Its competing phases and elements may have used one too. Put on one zero, their energies agreed within 0.13 meV per atom in nine of ten, but about one magnetic run in fifty ended in another state."}, "notes": ["The moments are spins alone, and a site's is that within a sphere whose radius is about 0.4 of its atom's shortest bond.", "A label such as Mn1 counts that element's sites, in the structure's order.", "In our tests on oxides of divalent Mn or Ni, the gap in r²SCAN with a U was mostly too narrow, by up to 1.8 eV."], "caution": "Some of these results are doubtful; see the notes after them.", "values": {"magnetic_order": "antiferromagnetic", "kind_of_order_is_decided_in_this_method": true, "net_moment_μB_per_formula_unit": 0.0, "site_moments_μB": {"Mn1": [4.2, -4.2], "Mn2": [4.12, -4.12]}, "list_of_orders": [{"order": "the ground state's order (spins opposed in none of the Mn1–Mn2 pairs at 3.09 Å, all of the Mn1–Mn1 pairs at 3.13 Å and all of the Mn2–Mn2 pairs at 6.41 Å)", "energy_meV_per_magnetic_atom": -41}, {"order": "spins opposed in half of the Mn1–Mn2 pairs at 3.09 Å, all of the Mn1–Mn1 pairs at 3.13 Å and all of the Mn2–Mn2 pairs at 6.41 Å", "energy_meV_per_magnetic_atom": -37}, {"order": "spins opposed in half of the Mn1–Mn2 pairs at 3.09 Å, all of the Mn1–Mn1 pairs at 3.13 Å and none of the Mn2–Mn2 pairs at 6.41 Å", "energy_meV_per_magnetic_atom": -37}, {"order": "spins opposed in all of the Mn1–Mn2 pairs at 3.09 Å, all of the Mn1–Mn1 pairs at 3.13 Å and all of the Mn2–Mn2 pairs at 6.41 Å", "energy_meV_per_magnetic_atom": -34}, {"order": "parallel spins", "energy_meV_per_magnetic_atom": 0}]}, "structure": {"cell": {"a": 5.321, "c": 14.316}, "sites": [["Mn", "4d", "1/3", "2/3", 0.0182], ["Mn", "4d", "1/3", "2/3", 0.3022], ["Nb", "4c", 0, 0, 0.1423], ["O", "6f", 0.2782, 0, 0.25], ["O", "12g", 0.0271, 0.336, 0.9142]], "relaxed_in": "r²SCAN+U (U = 1.7 eV on Mn)", "starting_structure": "a measured one from the Crystallography Open Database"}, "measured": ["The measured magnetic order is antiferromagnetic, down to 3 K, by magnetometry, on a single crystal (Cao et al., 2017).", "A real order can be non-collinear, or repeat over a longer distance than any of the few arrangements that are calculated."], "ground_state": {"method": "r²SCAN+U", "program": "dft", "energy_above_hull_meV_per_atom": 0}, "notes_on_the_results": {"notes": ["By their coarse meshes of k-points, the list's energies can be several meV off.", "Spins are parallel out to 3.09 Å, and opposed in all of the Mn1–Mn1 pairs at 3.12 Å and in all of the Mn2–Mn2 pairs at 3.42 Å. The spins form alternating (100) layers, 1.5 to 3.1 Å apart.", "This is the lowest state found from 52 collinear starts. The list's distances and energies, per Mn, are from rougher runs with fewer k-points, on the structure relaxed from parallel spins. With the two compared states relaxed and with the full k-points, this state lies 42 meV per Mn below parallel spins. The list leaves out further states, from −34 up."]}}